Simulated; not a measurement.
{"formula": "ScTaO4", "space_group": "C2/c", "property": "Seebeck coefficient against doping and temperature", "of": {"carriers": "holes"}, "method": {"name": "Boltzmann equation at a constant relaxation time, on HSE06's bands with spin–orbit coupling, as our own script fitted them to its levels and r²SCAN's", "program": "The DFT code and BoltzTraP2 26.3.1", "known_error": "In our only tests with gaps over 1 eV in r²SCAN, on three oxides and TiCoSb, whose gaps reach 2.2 eV, it fell short of all 14 measured coefficients, typically by a third."}, "notes": ["BoltzTraP2 interpolated the bands from 395 k-points that symmetry leaves distinct, and misses further points near the edges by about 1 meV.", "Each mass is that of one parabolic band with as many holes and the same conductivity or Seebeck coefficient.", "The values without an axis are for grains of all orientations side by side. In so low a symmetry the axes are the conductivity's principal ones, which are found anew at each doping and temperature.", "While one sign of carrier conducts, the coefficient depends on how the relaxation time changes with energy, and not on its length. The second set of values has scattering in proportion to the density of states, which in doped crystals missed measurements by more, nearly always falling short, and sometimes had the wrong sign.", "Doping only moves the Fermi level in the static crystal's bands, which is crude at 10²¹ per cm³. Phonon drag and polarons are left out, and whether the crystal can be so doped or so heated isn't calculated.", "The remaining notes are on the crystal's structure and ground state.", "In a wide-gap oxide of Ti, V, Nb, Ta, Mo or W, the gap in r²SCAN is typically 0 to 15% below the measured edge of absorption, by our tests."], "caution": "Some of these results are doubtful; see the notes after them.", "values": {"net_doping_per_cm3": [1e+18, 1e+19, 1e+20, 1e+21], "seebeck_coefficient_microvolt_per_K": {"300 K": [689, 491, 294, 112], "600 K": [762, 564, 366, 173], "900 K": [808, 610, 412, 218]}, "seebeck_coefficient_with_scattering_by_density_of_states_microvolt_per_K": {"300 K": [652, 454, 260, 92], "600 K": [726, 527, 330, 136], "900 K": [764, 565, 367, 170]}, "seebeck_coefficient_by_axis_microvolt_per_K": {"best conducting": {"300 K": [675, 476, 280, 96], "600 K": [741, 543, 345, 152], "900 K": [787, 589, 391, 199]}, "second": {"300 K": [721, 523, 326, 135], "600 K": [781, 583, 384, 183], "900 K": [813, 615, 416, 216]}, "third": {"300 K": [692, 494, 297, 126], "600 K": [802, 604, 407, 224], "900 K": [863, 665, 467, 274]}}, "conductivity_over_relaxation_time_1e18_per_ohm_m_s": {"300 K": [0.011, 0.11, 1.1, 10], "600 K": [0.0094, 0.094, 0.94, 8.8], "900 K": [0.0078, 0.078, 0.77, 7.2]}, "conductivity_over_relaxation_time_by_axis_1e18_per_ohm_m_s": {"best conducting": {"300 K": [0.02, 0.2, 2.0, 17], "600 K": [0.015, 0.15, 1.5, 13], "900 K": [0.011, 0.11, 1.1, 10]}, "second": {"300 K": [0.0087, 0.087, 0.88, 10], "600 K": [0.0094, 0.095, 0.95, 9.5], "900 K": [0.0082, 0.082, 0.82, 7.8]}, "third": {"300 K": [0.0034, 0.034, 0.34, 3.2], "600 K": [0.0035, 0.035, 0.35, 3.5], "900 K": [0.0036, 0.036, 0.36, 3.7]}}, "fermi_level_below_the_valence_band_top_eV": {"300 K": [-0.15, -0.09, -0.02, 0.06], "600 K": [-0.35, -0.23, -0.1, 0.04], "900 K": [-0.57, -0.39, -0.21, -0.02]}, "conductivity_mass_in_electron_masses": {"300 K": [2.6, 2.6, 2.6, 2.8], "600 K": [3.0, 3.0, 3.0, 3.2], "900 K": [3.6, 3.6, 3.6, 3.9]}, "seebeck_mass_in_electron_masses": {"300 K": [4.5, 4.5, 4.5, 4.1], "600 K": [4.0, 4.0, 4.0, 3.8], "900 K": [3.8, 3.8, 3.8, 3.7]}, "highest_power_factor_over_relaxation_time_1e10_W_per_m_K2_s": {"300 K": 14, "600 K": 26, "900 K": 34}, "doping_at_that_power_factor_per_cm3": {"300 K": 5e+20, "600 K": 1e+21, "900 K": 1e+21}, "seebeck_coefficient_at_that_power_factor_microvolt_per_K": {"300 K": 158, "600 K": 173, "900 K": 218}, "gap_of_these_bands_eV": 5.43}, "structure": {"cell": {"a": 6.764, "b": 10.605, "c": 4.931, "beta": 131.73}, "sites": [["Sc", "4e", 0, 0.1337, 0.25], ["Ta", "4e", 0, 0.6047, 0.25], ["O", "8f", 0.1758, 0.2876, 0.67], ["O", "8f", 0.2486, 0.4665, 0.2367]], "relaxed_in": "r²SCAN", "starting_structure": "a calculated one from the Alexandria database"}, "ground_state": {"method": "r²SCAN", "program": "dft", "energy_above_hull_meV_per_atom": 52, "magnetic_order": "none"}, "notes_on_the_results": {"notes": ["The bands are r²SCAN's, corrected by a fit to HSE06's own levels at 46 k-points. Near the edges the fit misses a point that is left out of it by about 3 meV, on average.", "The bands have a gap of 5.43 eV, against a gap of 4.27 eV in r²SCAN with spin–orbit coupling.", "Within 0.3 eV of their top, the valence bands have maxima at Γ (one valley), at a point near k = (0.31, 0, −0.38) (2 valleys, 0.22 eV lower), at the zone-boundary point k = (0, 1, 0) (one valley, 0.27 eV lower) and at a point near k = (0.06, 0.15, 0.06) (2 valleys, 0.29 eV lower). Here k is in the reciprocal axes of the conventional cell. Valleys with a barrier of under 15 meV between them count as one.", "The highest power factor is sought among the dopings of 10¹⁷ to 10²¹ per cm³ that give the coefficient the carriers' own sign, and leave the Fermi level within 0.5 eV of the gap. At 600 and 900 K it is still rising at one of those limits.", "The remaining notes are on the crystal's structure and ground state.", "The crystal lies 52 meV per atom above another structure of this formula, one from the Materials Project in space group P2/c."]}, "run_times": {"this_property": ["r²SCAN+SOC single point with band energies, 6 runs (12 atoms, 75 k-points): from 10 s (bands at 14 k-points) to 28 s (bands at 99 k-points) on 16 vCPUs (Intel Xeon), summing to 1.9 min.", "Gaussian-process model of a hybrid's correction to the bands, 3 runs: 3 to 4 s each on 4 vCPUs (Intel Xeon), summing to 10 s.", "HSE06+SOC single point with band energies, 2 runs (12 atoms, 36 k-points, light settings): 53 s (bands at 18 k-points) and 90 s (bands at 14 k-points) on 16 vCPUs (Intel Xeon).", "BoltzTraP2, band interpolation and Boltzmann transport (12 atoms, 12 bands, 395 irreducible k-points): 12 s on 4 vCPUs (Intel Xeon).", "BoltzTraP2, band interpolation and search for valleys (12 atoms, 12 bands, 395 irreducible k-points): 6 s on 4 vCPUs (Intel Xeon).", "Together these used 70 vCPU-minutes."]}}